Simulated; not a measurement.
{"formula": "CdS", "space_group": "P6_3mc", "property": "dielectric response", "method": {"name": "r²SCAN perturbation theory for the field, and r²SCAN+rVV10 finite displacements for the vibrations, at 0 K", "program": "dft", "known_error": "In our tests against measurements, in r²SCAN, electronic permittivities of main-group and closed-shell compounds were typically 4% too high (65 crystals), and static ones under 20 were 4% off (85, mostly measured at room temperature)."}, "notes": ["The indices and the reflectance, at normal incidence, hold well below the gap and above the vibrations, and the polarisability is by Clausius and Mossotti's relation. A single permittivity is a mean over directions, and the single index and the reflectance follow from the mean electronic permittivity. The principal indices are listed lowest first, and the birefringence is their spread.", "Tensors have x along a and y in the plane of a and b, and a Born tensor is that of the atom at its site's listed position, with a row for each direction of the field. An element's sites are numbered in the structure's order.", "The listed frequencies are harmonic, at Γ and transverse, with each degenerate set given once. Stability away from Γ wasn't calculated.", "The static permittivity is for a cell that keeps its shape, so it leaves out any part from a piezoelectric strain.", "The remaining notes are on the crystal's structure and ground state.", "A crystal with this formula and space group has been made, but this one began from another, predicted structure, and needn't have the same arrangement of atoms.", "The gap in r²SCAN+rVV10 is typically 20 to 30% too narrow, by our tests."], "values": {"static_permittivity": 8.81, "electronic_permittivity": 5.44, "ionic_permittivity": 3.37, "refractive_index": 2.33, "principal_refractive_indices": [2.33, 2.33, 2.336], "birefringence": 0.005, "reflectance_below_the_gap": 0.16, "electronic_polarisability_Å3_per_formula_unit": 7.13, "static_permittivity_tensor": [[8.72, 0, 0], [0, 8.72, 0], [0, 0, 8.97]], "electronic_permittivity_tensor": [[5.43, 0, 0], [0, 5.43, 0], [0, 0, 5.46]], "born_charges_e": [{"site": "Cd1", "mean": 2.17, "tensor": [[2.15, 0, 0], [0, 2.15, 0], [0, 0, 2.22]]}, {"site": "Cd2", "mean": 2.17, "tensor": [[2.16, 0, 0], [0, 2.16, 0], [0, 0, 2.17]]}, {"site": "S1", "mean": -2.17, "tensor": [[-2.15, 0, 0], [0, -2.15, 0], [0, 0, -2.2]]}, {"site": "S2", "mean": -2.17, "tensor": [[-2.16, 0, 0], [0, -2.16, 0], [0, 0, -2.18]]}], "infrared_active_frequencies_cm-1": [39, 136, 232, 236, 253, 301], "permittivity_that_each_adds": [0.0, 0.0, 1.17, 2.19, 0.0, 0.0], "other_optical_frequencies_cm-1": [32, 33, 98, 99, 243, 246, 298, 299], "highest_polar_longitudinal_frequency_cm-1": 301}, "measured": ["Measured on CdS (wurtzite, P63mc): electronic permittivity 5.2 (averaged).", "Measured on CdS (wurtzite, P63mc): electronic permittivity 5.32 (298 K).", "Measured on CdS (wurtzite, P63mc): electronic permittivity 5.4.", "Measured on CdS (F-43m): highest zone-centre phonon 246 cm⁻¹ (film, 4.1 nm, 100 K, in situ resonant Raman).", "Measured on CdS (greenockite): refractive index 2.43 (at 671 nm, lithium light).", "Measured on CdS (wurtzite, P63mc): refractive index 2.506 (at 589 nm, 293 K).", "Measured on CdS (greenockite, P63mc): refractive index 2.5.", "Measured on CdS (hexagonal, P63mc): size of the birefringence 0.023 (at 589 nm).", "Measured on CdS (hexagonal, P63mc): static permittivity 8.9 (single crystal).", "Measured on CdS (wurtzite, P63mc): static permittivity 8.7 (298 K, clamped).", "Measured on CdS (wurtzite, zincblende): static permittivity 8.9 (300 K).", "Measured on CdS (phase not stated): zone-centre LO phonon 305 cm⁻¹ (single crystal, 80 K, A1 and E1 not separated, Raman scattering).", "Measured on CdS (wurtzite, P63mc): zone-centre LO phonon 306 cm⁻¹ (A1)."], "structure": {"cell": {"a": 4.141, "c": 13.489}, "sites": [["Cd", "2a", 0, 0, 0], ["Cd", "2b", "1/3", "2/3", 0.2502], ["S", "2a", 0, 0, 0.188], ["S", "2b", "1/3", "2/3", 0.4382]], "relaxed_in": "r²SCAN+rVV10", "starting_structure": "a calculated one from the Alexandria database"}, "ground_state": {"method": "r²SCAN+rVV10", "program": "dft", "energy_above_hull_meV_per_atom": 0, "magnetic_order": "none"}, "notes_on_the_results": {"notes": ["Of the 3.37 that the ions add to the mean permittivity, 2.19 comes from the vibration at 236 cm⁻¹ (kinetic energy 78% S and 22% Cd) and 1.17 from that at 232 cm⁻¹ (78% S and 22% Cd). The polar vibrations' mean frequency, weighted by what each adds and taken over inverse squares, is 234 cm⁻¹.", "The lowest optical vibration's kinetic energy is 81% Cd and 19% S, and the highest one's 97% S."]}, "run_times": {"this_property": ["r²SCAN+rVV10 finite-difference Γ-point phonons with their ground state (8 atoms, 98 k-points): 21 s on 16 vCPUs (AMD EPYC).", "r²SCAN DFPT permittivity and Born charges with their ground state (8 atoms, 98 k-points, 300-point k-mesh for the density and further k-points of its own for the field's response): 57 s on 4 vCPUs (AMD EPYC).", "Together these used 9.4 vCPU-minutes."]}}